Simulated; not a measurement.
{"formula": "CaCrO4", "space_group": "Cmcm", "property": "Bader charges", "method": {"name": "r²SCAN, with Bader's analysis of the density", "program": "our DFT code", "known_error": "In our tests on over 100 crystals, our DFT code's and VASP's mean charges of an element differed by 0.01 e in the median, and by about 0.3 e at most, in perchlorates, where our DFT code's match a calculation with all the electrons."}, "notes": ["A Bader charge is not an oxidation state: in a salt it's usually smaller, and in an alloy it also counts how the atoms share the space.", "Our own script averages the atoms' charges, and gives any maximum of the density on a bond between two like atoms of a non-metal or metalloid to those atoms.", "The remaining notes are on the crystal's structure and ground state.", "In a chromate or an alkali metal's vanadate, the gap in r²SCAN can be too wide, as four were by 15 to 23% in our tests."], "structure": {"cell": {"a": 7.213, "b": 6.289, "c": 7.215}, "sites": [["Ca", "4c", 0, 0.128, 0.25], ["Cr", "4c", 0, 0.6358, 0.25], ["O", "8f", 0, 0.2074, 0.5682], ["O", "8g", 0.1821, 0.4807, 0.25]], "relaxed_in": "r²SCAN", "starting_structure": "a calculated one from the Open Quantum Materials Database"}, "values": {"mean_charges_e": {"Ca": 1.67, "Cr": 2.19, "O": -0.96}, "mean_basin_volumes_Å3": {"Ca": 11.9, "Cr": 6.9, "O": 15.8}}, "ground_state": {"method": "r²SCAN", "program": "our DFT code", "energy_above_hull_meV_per_atom": 22, "magnetic_order": "none"}, "notes_on_the_results": {"notes": ["The remaining notes are on the crystal's structure and ground state.", "The crystal lies 22 meV per atom above another structure of this formula, a measured one (COD 1010939) in space group I4_1/amd."]}, "run_times": {"this_property": ["Our DFT code, r²SCAN single point with Bader charges (12 atoms, 240 k-points): 13 s on 4 vCPUs (AMD EPYC)."]}}